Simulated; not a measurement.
{"formula": "Ta3Nb2Fe2", "space_group": "I4/mmm", "property": "relaxed structure and formation energy", "method": {"name": "r²SCAN", "program": "dft", "known_error": "On magnetic metals in our tests, it missed measured formation enthalpies by 0.08 eV per atom and volumes by 2% on average. Its competing phases and elements may have used any of our builds. Put on one zero, their energies agreed within 0.13 meV per atom in nine of ten, but about one magnetic run in fifty ended in another state."}, "notes": ["A learned potential took the relaxation's first steps, and DFT finished it. No distortion of lower symmetry was looked for, except any that an order of spins or orbitals brings, so the crystal may be unstable against one.", "The values with spin–orbit coupling rest on a further run, with no atom moved and the spins started along c. All the others leave it out.", "The hull is built from a list of measured and predicted phases of these elements, in the same method. Most of those were relaxed by a learned potential and then loosely by DFT, which in a few left the potential's cell as it was.", "In our tests the cohesive energies of 22 transition metals missed by 0.4 eV per atom on average, and a compound carries its elements' errors in proportion.", "The states at the Fermi level are averaged over about 0.1 eV.", "A label such as Ta1 counts that element's sites, in the structure's order.", "The formation energy is relative to bcc Ta, bcc Nb and ferromagnetic bcc Fe.", "Our list of phases has no other structure of this formula, so none was compared.", "r²SCAN puts the magnetic metals Cr, Fe and Co too low in energy beside many of their compounds, so one that has been made can seem unstable, most of all where that element is among its competing phases. In our tests, the formation energies of CoSb, Co₂P, Zr₂Co, HfCo₂, FeGe, FeSi and Cr₃Si lay about 0.1 to 0.2 eV per atom above measured ones, but those of Pt's alloys with Cr or Fe (CrPt₃, FePt, FePt₃ and Fe₃Pt) lay about as far below.", "r²SCAN can give a metal moments that are too large, or that the real one lacks, and can choose the wrong order."], "values": {"formation_energy_eV_per_atom": -0.007, "energy_above_hull_meV_per_atom": 50, "cohesive_energy_eV_per_atom": 6.59, "band_gap_eV": 0.0, "states_at_fermi_level_per_eV_per_atom": 0.67, "unenhanced_sommerfeld_coefficient_mJ_per_K2_per_mol_of_atoms": 1.57, "density_g_per_cm3": 12.52, "volume_Å3_per_atom": 15.92, "magnetic_order": "antiferromagnetic", "kind_of_order_is_decided_in_this_method": true, "net_moment_μB_per_formula_unit": 0.0, "formation_energy_with_spin_orbit_eV_per_atom": -0.015, "band_gap_with_spin_orbit_eV": 0.0, "states_at_fermi_level_with_spin_orbit_per_eV_per_atom": 0.65, "dimensions_of_bonding": 3, "is_polar": false, "nearest_neighbours_Å": {"Ta–Fe": 2.68, "Nb–Nb": 2.78}, "neighbours": {"Ta1": "8 Fe at 2.68 Å and 6 Ta (2 at 2.98 and 4 at 3.17 Å)", "Ta2": "4 Fe at 2.71 Å, 5 Nb (4 at 2.84 and 1 at 3.38 Å) and 5 Ta (1 at 2.98 and 4 at 3.17 Å)", "Nb": "8 Nb (4 at 2.78 and 4 at 3.17 Å), 5 Ta (4 at 2.84 and 1 at 3.38 Å) and 1 Fe at 3.26 Å", "Fe": "8 Ta (4 at 2.68 and 4 at 2.71 Å), 5 Fe (1 at 2.93 and 4 at 3.17 Å) and 1 Nb at 3.26 Å"}, "lowest_mixture_of_other_formulas": [{"formula": "Ta7Fe6", "space_group": "R-3m", "share_of_atoms": 0.619, "formation_energy_eV_per_atom": -0.089, "structure_is_from": "the Materials Project"}, {"formula": "Ta3Nb13", "space_group": "Amm2", "share_of_atoms": 0.269, "formation_energy_eV_per_atom": -0.003, "structure_is_from": "Alexandria"}, {"formula": "Ta2Nb3", "space_group": "C2/m", "share_of_atoms": 0.112, "formation_energy_eV_per_atom": -0.005, "structure_is_by_analogy": true}], "energy_above_that_mixture_meV_per_atom": 50}, "structure": {"cell": {"a": 3.172, "c": 22.163}, "sites": [["Ta", "2a", 0, 0, 0], ["Ta", "4e", 0, 0, 0.1343], ["Nb", "4e", 0, 0, 0.2869], ["Fe", "4e", 0, 0, 0.434]], "relaxed_in": "r²SCAN", "before_relaxation": {"source": "a calculated one from the Alexandria database", "space_group": "I4/mmm", "cell": {"a": 3.176, "c": 22.307}, "sites": [["Ta", "2a", 0, 0, 0], ["Ta", "4e", 0, 0, 0.1339], ["Nb", "4e", 0, 0, 0.2872], ["Fe", "4e", 0, 0, 0.4342]]}}, "run_times": {"relaxation_and_ground_state": ["The learned potential PET-OMat, first guess at the structure, which DFT may not use (7 atoms): 7 s on 4 vCPUs (Intel Xeon).", "r²SCAN single point, 3 runs (7 atoms, spin-polarised): from 15 s (81 k-points) to 32 s (400 k-points, light settings) on 4 vCPUs (AMD EPYC), summing to 69 s.", "r²SCAN relaxation, 5 runs (spin-polarised): from 11 s (7 atoms, 324 k-points, 5 steps) to 27 s (14 atoms, 243 k-points, 5 steps) on 16 vCPUs (AMD EPYC), summing to 84 s.", "r²SCAN single point, 10 runs: from 8 s (7 atoms, 400 k-points, light settings) to 45 s (7 atoms, 1,024 k-points, spin-polarised) on 4 vCPUs (AMD EPYC), summing to 4.0 min.", "r²SCAN single point, 6 runs (14 atoms, spin-polarised, light settings): from 12 s to 17 s (both of those: 196 k-points) on 16 vCPUs (AMD EPYC), summing to 87 s.", "r²SCAN single point with band energies (7 atoms, 1,024 k-points, bands at 198 k-points, spin-polarised): 28 s on 16 vCPUs (AMD EPYC).", "r²SCAN single point with density of states (7 atoms, 243 k-points, 1,944-point k-mesh for the density of states, spin-polarised): 11 s on 16 vCPUs (AMD EPYC).", "r²SCAN+SOC single point with density of states (7 atoms, 243 k-points, 1,944-point k-mesh for the density of states): 30 s on 16 vCPUs (AMD EPYC).", "Together these used 85 vCPU-minutes."]}}